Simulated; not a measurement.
{"step": "cyclo[CH2CH2CH2CH2CH2CH]* → cyclo[CH2CH2CH2CH2CHCH]* + H*", "face": "γ-TiAl(110)", "about": "Part of a network of reactions for the thermal atomic layer deposition of TiAl on itself. The slab was cut from the crystal at rev-vdW-DF2's lattice (a = 2.808, c = 4.064 Å), and is 8.4 Å thick, with its lowest 57% of atoms held and Al outermost. Its indices are those of the usual four-atom cell, whose a is √2 times that one. In rev-vdW-DF2 it had the lowest surface energy, by only 1 to 3%, of 8 endings of 5 low-index faces that aren't polar, each in its smallest cell, at chemical potentials midway between those of the film's equilibria with its two neighbouring solids. In rev-vdW-DF2's tests of this slab with Cl, CO and an adatom, a finer k-mesh than the energies' moved an energy of adsorption by up to 0.02 eV (1.3%), a wider cell (where the site was the same) by 0.02 eV (1.4%), and more held layers by 0.09 eV (6.0%), where the percentages are of those energies' mean size. The film is taken to be this form of the crystal, though it may grow in another, or be amorphous. The clean slab has no moment in rev-vdW-DF2, but r²SCAN+rVV10 has a magnetic state that is 5 meV an atom lower, which isn't used.", "method": "Plane-wave PAW DFT in our DFT code. rev-vdW-DF2 made the structures and vibrations, from starts that learned potentials proposed, and r²SCAN+rVV10, optB88-vdW and RPBE are single points on those structures. optB88-vdW is close kin to rev-vdW-DF2, so their agreement shows little, and RPBE has no dispersion, so it binds large fragments too weakly. A star marks what is adsorbed. Each fragment is alone in its cell on a clean face, where a film that grows is crowded and rough. Energies are electronic, with no zero-point energy unless they say so. The slab is Al48Ti36, with its lowest 48 atoms held, in a cell of 1.37 nm² by 27.5 Å, with a dipole correction. Its k-mesh is 2×2 shifted for structures and 3×3 for energies, which are extrapolated from a Gaussian smearing of 0.2 eV. Each energy had a search for lower electronic states. rev-vdW-DF2's also tested for a magnet, and the other methods have spin only where it found one. Wavenumbers are with the slab held still, so by the reduced mass the stretch of a bond to one of its atoms is too low, by up to about half where that atom is much the lighter. Reactants and products are each at their lowest found, and apart, from runs that aren't among those timed here. Atoms count as bonded within 1.22 times the sum of their covalent radii plus 0.1 Å, and hollows of different stacking aren't told apart.", "search": "The learned potential PET-MAD began 18 scans and 40 guesses with the bonds half made, and refined the lowest, which it also tried at 24 other places. Another learned potential climbed from 32 copies of the lowest tops. DFT tried 3 of the lowest paths, and a lower one may exist. Moves between sites and conformers are taken to be faster than the step. One calculator jumped between all these structures, which is the likely cause of any warning on its trajectory's energy.", "known_errors": ["Against 15 barriers of small molecules on Ru, Rh, Ir and NiAl, derived from measurements (three are those of functionals that match molecular beams, one of them RPBE), the mean absolute error was 0.41 eV (46% of the mean size) in rev-vdW-DF2, 0.50 (55%) in r²SCAN+rVV10, 0.35 (39%) in optB88-vdW and 0.16 (18%) in RPBE. On average rev-vdW-DF2 put the 7 from the gas 0.56 eV (77%) too low, the 5 splittings on the surface 0.29 eV (31%) too low and the 3 recombinations 0.28 eV (22%) too high. In rev-vdW-DF2, 29 differences between them of over 0.2 eV (0.87 on average) were 58% off, and 86% had the right sign. So rev-vdW-DF2 missed our pass mark (0.2 eV and 25%, with differences under 50% off and 85% right in sign). RPBE met it. Trends between faces are barely tested. No measured case had a halogen, a precursor or a large ligand, or was on Mo or a silicide.", "A random 162 steps were searched again on PET-MAD alone, about three times as hard and from another seed. In rev-vdW-DF2 its top was over 0.1 eV lower (about 14% of a typical barrier) in 24, and that much higher in 11. Only 10 of the lower ones were converged saddles that lead to the products, and those were at most 0.5 eV lower.", "As a test of the program alone, VASP made r²SCAN+rVV10 single points on the same structures for 1099 steps of smaller fragments without spin. Its barriers differed from our DFT code's by a mean 0.004 eV (0.6% of their mean size), and by at most 0.03."], "outcome": "The top is a saddle that was converged on DFT's forces, with a negative curvature along its mode. DFT relaxations from its two sides gave the structures before and after it. Those could stop at 0.05 eV/Å, so either may be a shelf and no true minimum.", "top_above_the_reactants_eV": {"rev-vdW-DF2": 1.04, "r²SCAN+rVV10": 1.07, "optB88-vdW": 1.09, "RPBE": 1.32, "range": "0.28 eV, 25% of their mean size (0.05 eV without RPBE)"}, "reaction_energy_eV": {"rev-vdW-DF2": -0.13, "r²SCAN+rVV10": -0.16, "optB88-vdW": -0.1, "RPBE": 0.03, "range": "0.19 eV, 181% of their mean size (0.06 eV without RPBE)", "signs": "too near zero to tell"}, "rates": {"about": "By transition-state theory, at kT/h over the highest in free energy of the top and the two sides, with no tunnelling, diffusion or count of equivalent paths. Where two fragments meet, a constant is per site, and is to be multiplied by both coverages. The adsorbate's atoms vibrate harmonically on a rigid slab, with imaginary modes and those under 50 cm⁻¹ raised to that, which understates the entropy of what is loosely bound.", "°C": [200, 300, 400], "forward": {"rev-vdW-DF2_zero_point_change_to_the_top_eV": -0.17, "rev-vdW-DF2_prefactor_over_the_top_at_300_°C_per_s": "9.2e+12", "log10_rate_constant_per_s": {"rev-vdW-DF2": [3.6, 5.3, 6.5], "r²SCAN+rVV10": [3.2, 5.0, 6.3], "optB88-vdW": [3.1, 4.9, 6.1], "RPBE": [0.7, 2.9, 4.4], "range": [2.9, 2.4, 2.1], "range_without_RPBE": [0.5, 0.4, 0.4]}}, "backward": {"rev-vdW-DF2_zero_point_change_to_the_top_eV": -0.04, "rev-vdW-DF2_prefactor_over_the_top_at_300_°C_per_s": "1.4e+12", "log10_rate_constant_per_s": {"rev-vdW-DF2": [0.1, 2.2, 3.7], "r²SCAN+rVV10": [-0.6, 1.7, 3.2], "optB88-vdW": [-0.2, 2.0, 3.5], "RPBE": [-1.1, 1.2, 2.9], "range": [1.2, 1.0, 0.8], "range_without_RPBE": [0.7, 0.5, 0.5]}}}, "in_rev-vdW-DF2": {"apart": {"cyclo[CH2CH2CH2CH2CH2CH]*": "C to 1 Al", "cyclo[CH2CH2CH2CH2CHCH]*": "no bond to the slab", "H*": "H to 1 Al and 2 Ti"}, "along_the_path": {"before": {"eV_against_the_top_on_the_structures_mesh": -1.03, "parting_C3–H4_Å": 1.1, "bonded": "C to 1 Al"}, "top": {"eV_against_the_top_on_the_structures_mesh": 0.0, "parting_C3–H4_Å": 1.47, "bonded": "C to 1 Al (×2); H to 1 Al"}, "after": {"eV_against_the_top_on_the_structures_mesh": -1.22, "parting_C3–H4_Å": 2.9, "bonded": "H to 1 Al and 2 Ti"}}, "at_the_top": {"bonds_to_the_slab_Å": {"C1–Al(s)": [2.08], "C3–Al(s)": [2.44], "H4–Al(s)": [1.93]}, "own_bonds_Å": {"C1–C3": 1.46, "C3–C6": 1.52, "C6–C9": 1.53, "C9–C12": 1.53, "C1–C15": 1.53, "C12–C15": 1.53}, "bader_charge_e": -0.86, "bader_charges_e": {"C1": -0.48, "C3": -0.1, "C6": 0.03, "C9": 0.05, "C12": 0.05, "C15": 0.06}, "work_function_eV": {"clean": 4.29, "with_it": 3.88}, "largest_move_of_a_slab_atom_Å": 0.49, "wavenumbers_cm-1": "1053i 47 49 68 92 147 170 272 320 400 442 468 622 762 787 808 833 878 889 905 977 1033 1049 1074 1087 1112 1137 1181 1234 1241 1252 1299 1302 1307 1326 1341 1363 1414 1422 1433 1444 2846 2879 2888 2919 2921 2955 2966 2971 2984 2999", "structure_Å": "C1 0.00 0.00 2.41; H2 0.47 -0.98 2.55; C3 -1.44 -0.06 2.23; H4 -1.79 0.03 0.80; H5 -1.88 -1.07 2.29; C6 -2.32 1.05 2.78; H7 -2.51 1.80 1.99; H8 -3.30 0.64 3.05; C9 -1.67 1.78 3.96; H10 -2.31 2.63 4.26; H11 -1.59 1.11 4.83; C12 -0.28 2.27 3.56; H13 -0.37 2.91 2.65; H14 0.17 2.91 4.34; C15 0.65 1.08 3.28; H16 0.91 0.62 4.25; H17 1.60 1.43 2.83; Al(s) 0.08 0.19 0.34"}}, "run_times": ["a search for a fragment's poses with the learned potential PET-MAD (101 atoms): 571 s on 16 vCPUs (AMD EPYC).", "a search for a step's saddles with the learned potential PET-MAD (101 atoms): 3,111 s on 16 vCPUs (Intel Xeon).", "rev-vdW-DF2 search for a saddle and its ends in our DFT code, with the learned potential PET-MAD choosing the steps (101 atoms): 722 s on 16 vCPUs (AMD EPYC).", "rev-vdW-DF2 relaxation of a slab in our DFT code (84 atoms): 24 s on 16 vCPUs (AMD EPYC).", "rev-vdW-DF2 single point on a slab in our DFT code, with a search for lower electronic states, 3 runs (84 to 101 atoms): 22 to 315 s each on 16 vCPUs (AMD EPYC).", "r²SCAN+rVV10 single point on a slab in our DFT code, with a search for lower electronic states, 2 runs (84 to 101 atoms): 122 to 160 s each on 16 vCPUs (AMD EPYC).", "optB88-vdW single point on a slab in our DFT code, with a search for lower electronic states, 2 runs (84 to 101 atoms): 37 to 61 s each on 16 vCPUs (AMD EPYC).", "RPBE single point on a slab in our DFT code, with a search for lower electronic states, 2 runs (84 to 101 atoms): 27 to 108 s each on 16 vCPUs (AMD EPYC, Intel Xeon).", "searches for saddles and their ends with a learned potential, and not DFT (101 atoms): 18 s on one shared H100.", "rev-vdW-DF2 force constants of an adsorbate by finite differences in our DFT code, 3 runs (101 atoms): 529 to 1,306 s each on 16 vCPUs (AMD EPYC, Intel Xeon)."]}